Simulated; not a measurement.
{"formula": "TiRh2Pt", "space_group": "P4/mmm", "property": "optical response and colour of a metal", "method": {"name": "r²SCAN", "program": "dft", "known_error": "In our tests on 21 metals, its reflectance near 633 nm missed the measured one by 4 percentage points in the median, but by 19 to 28 in copper, TiN and AuAl₂, and in an earlier test by 38 in VN."}, "notes": ["The spectrum is that of independent particles, without local fields or spin–orbit coupling. The free electrons' damping isn't calculated, but taken as 0.1 eV. The transitions between bands are smeared by 0.1 eV, and their lifetimes, which would smooth peaks and dips, are left out.", "A reflectance is a flat surface's at normal incidence, and the colour is that of its mirror reflection in daylight. They and ε are means over polarisations. The film is free-standing and has that mean ε, and the sunlight is AM1.5G. The sphere is far smaller than the wavelength, and a value for a range is a mean over photon energy. The dip is the lowest clear local minimum from 390 to 750 nm, and its place is only rough.", "The lowest plasmon is taken as the first energy at which ε₁ rises through zero with an ε₂ under 2, or under 5 if that zero is sharp. The strongest peak of energy loss can lie far higher. Over 8 eV ε₁ often grazes zero, so the plasmon can be many eV wide, and another zero could have counted. Its energy hasn't been tested against measurement."], "structure": {"cell": {"a": 3.869, "c": 3.808}, "sites": [["Ti", "1a", 0, 0, 0], ["Rh", "2e", 0, 0.5, 0.5], ["Pt", "1c", 0.5, 0.5, 0]], "relaxed_in": "r²SCAN", "starting_structure": "a calculated one from the Alexandria database"}, "values": {"unscreened_plasma_energy_of_free_electrons_eV": 5.5, "least_unscreened_plasma_energy_over_polarisations_eV": 5.44, "polarisation_of_plasmon_and_onset": "none, as they are those of the mean ε", "lowest_plasmon_eV": 9.36, "interband_onset_eV": null, "reflectance_percent": {"450 nm": 72, "550 nm": 64, "633 nm": 65, "650 nm": 67}, "permittivity_at_633_nm": {"ε1": 2.4, "ε2": 45}, "dip_in_reflectance": {"wavelength_nm": 520, "reflectance_percent": 63}, "interband_ε2": {"0.5 eV": 14, "0.75 eV": 25, "1 eV": 37, "1.25 eV": 32, "1.5 eV": 39, "2 eV": 44, "3 eV": 30, "5 eV": 6.4}, "colour_CIELAB": {"L*": 84, "a*": 3, "b*": -5, "C*": 6}, "sunlight_absorbed_by_an_opaque_piece_percent": 36, "daylight_through_a_10_nm_film_percent": 9, "width_of_hyperbolic_range_eV": 0.0, "absorption_of_a_small_sphere_in_water_um2_per_um3": {"400 to 700 nm": 6.2, "700 to 1350 nm": 2.5}, "mean_interband_ε2_from_800_to_2500_nm": 31}, "ground_state": {"method": "r²SCAN", "program": "dft", "energy_above_hull_meV_per_atom": 0, "magnetic_order": "none"}, "notes_on_the_results": {"notes": ["The free electrons' plasma energy is 5.50 eV (5.5 across c and 5.4 along c). The mean ε₁ first rises through zero at 0.70 eV, but with an ε₂ of 30 that is too damped to count as a plasmon. The lowest zero that is sharp, or has little loss, is the plasmon at 9.36 eV.", "Up to 8 eV, the mean ε₂ of the transitions between bands has local peaks of 60 at 1.8 eV and 50 at 2.6 eV. It is already over 1 at 0.3 eV, the lowest energy that is looked at, so no onset is given. A clear window, in which it stays under 1 just above the plasmon, is looked for only where the plasmon lies under 5 eV.", "At 633 nm, by axis, ε is −1.9 + 45i across c and 11 + 46i along c. Depending on the polarisation, it reflects 67% across c and 63% along c, a contrast of 3 points by the unrounded values.", "The absorption of a small sphere of it in water has no strong, clear peak between 0.5 and 5 eV, but rises to 63 μm² per μm³ by 5 eV. The sphere's plasmon needs ε₁ near −3.5 and a small ε₂.", "From 1.86 eV to 2.31 eV, ε₁ is negative for one polarisation and positive for another. But to count as hyperbolic it has to be larger in size than ε₂ in both, and no such range is 0.05 eV wide. Within that stretch it comes nearest at 1.92 eV, where ε is −2.6 + 48i across c and 11 + 48i along c."]}, "run_times": {"this_property": ["r²SCAN single point with independent-particle optics (4 atoms, 1,008 k-points, 252-point k-mesh for the optics, 72 bands, k·p interpolation between the k-points): 44 s on 4 vCPUs (AMD EPYC)."]}}